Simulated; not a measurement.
{"step": "MoH2Cp2* + H* → MoHCp2* + H2*", "abbreviations": {"Cp": "cyclopentadienyl, C5H5"}, "face": "Mo(111)", "about": "Part of a network of reactions for the thermal atomic layer deposition of Mo on itself. The slab was cut from the crystal at rev-vdW-DF2's lattice (a = 3.149 Å), and is 9.7 Å thick, with its lowest 50% of atoms held. In rev-vdW-DF2 its surface energy is 8% above that of the lowest face that was tried, (110). In rev-vdW-DF2's tests of this slab with Cl, CO and an adatom, a finer k-mesh than the energies' moved an energy of adsorption by up to 0.03 eV (1.5%), a wider cell (where the site was the same) by 0.010 eV (0.6%), and more held layers by 0.06 eV (3.7%), where the percentages are of those energies' mean size.", "method": "Plane-wave PAW DFT in our DFT code. rev-vdW-DF2 made the structures and vibrations, from starts that learned potentials proposed, and r²SCAN+rVV10, optB88-vdW and RPBE are single points on those structures. optB88-vdW is close kin to rev-vdW-DF2, so their agreement shows little, and RPBE has no dispersion, so it binds large fragments too weakly. A star marks what is adsorbed. Each fragment is alone in its cell on a clean face, where a film that grows is crowded and rough. Energies are electronic, with no zero-point energy unless they say so. The slab is Mo108, with its lowest 54 atoms held, in a cell of 1.55 nm² by 27.5 Å, with a dipole correction. Its k-mesh is 2×2 shifted for structures and 2×2 shifted for energies, which are extrapolated from a Gaussian smearing of 0.2 eV. Each energy had a search for lower electronic states. rev-vdW-DF2's also tested for a magnet, and the other methods have spin only where it found one. Wavenumbers are with the slab held still, so by the reduced mass the stretch of a bond to one of its atoms is too low, by up to about half where that atom is much the lighter. Reactants and products are each at their lowest found, and apart, from runs that aren't among those timed here. For a metal complex that any cycle doses, a whole silane, H2, O2, O3 and N2O, that is only among the forms in which it lands from the gas. Atoms count as bonded within 1.22 times the sum of their covalent radii plus 0.1 Å, and hollows of different stacking aren't told apart.", "search": "The learned potential PET-MAD began 36 scans and 80 guesses with the bonds half made, and refined the lowest, which it also tried at 24 other places. Another learned potential climbed from 32 copies of the lowest tops. A second search began from a low pose of MoH2Cp2* that DFT had relaxed. DFT tried 2 of the lowest paths, and a lower one may exist. Moves between sites and conformers are taken to be faster than the step. One calculator jumped between all these structures, which is the likely cause of any warning on its trajectory's energy.", "known_errors": ["Against 15 barriers of small molecules on Ru, Rh, Ir and NiAl, derived from measurements (three are those of functionals that match molecular beams, one of them RPBE), the mean absolute error was 0.41 eV (46% of the mean size) in rev-vdW-DF2, 0.50 (55%) in r²SCAN+rVV10, 0.35 (39%) in optB88-vdW and 0.16 (18%) in RPBE. On average rev-vdW-DF2 put the 7 from the gas 0.56 eV (77%) too low, the 5 splittings on the surface 0.29 eV (31%) too low and the 3 recombinations 0.28 eV (22%) too high. In rev-vdW-DF2, 29 differences between them of over 0.2 eV (0.87 on average) were 58% off, and 86% had the right sign. So rev-vdW-DF2 missed our pass mark (0.2 eV and 25%, with differences under 50% off and 85% right in sign). RPBE met it. Trends between faces are barely tested. No measured case had a halogen, a precursor or a large ligand, or was on Mo or a silicide.", "In all 26 whole reactions that were checked against tabulated enthalpies (of metal halides, carbonyls and RuO₄), all four methods put the way from the gaseous precursor to the film too far uphill, by a mean 1.6 to 1.9 eV a molecule (47% to 57% of the mean size). Their spread doesn't show this error, and how it's shared among the steps is unknown.", "A random 162 steps were searched again on PET-MAD alone, about three times as hard and from another seed. In rev-vdW-DF2 its top was over 0.1 eV lower (about 14% of a typical barrier) in 24, and that much higher in 11. Only 10 of the lower ones were converged saddles that lead to the products, and those were at most 0.5 eV lower.", "As a test of the program alone, VASP made r²SCAN+rVV10 single points on the same structures for 1099 steps of smaller fragments without spin. Its barriers differed from our DFT code's by a mean 0.004 eV (0.6% of their mean size), and by at most 0.03."], "outcome": "The top is a saddle that was converged on DFT's forces, with a negative curvature along its mode. DFT relaxations from its two sides gave the structures before and after it. Those could stop at 0.05 eV/Å, so either may be a shelf and no true minimum.", "reaction_energy_eV": {"rev-vdW-DF2": 0.94, "r²SCAN+rVV10": 1.04, "optB88-vdW": 0.81, "RPBE": 0.67, "range": "0.37 eV, 43% of their mean size (0.23 eV without RPBE)", "signs": "agree"}, "in_rev-vdW-DF2": {"apart": {"MoH2Cp2*": "Mo to 7 Mo; C to 2 Mo (×2); C to 1 Mo (×7); H to 1 Mo; H to 2 Mo (×2)", "H*": "H to 2 Mo", "MoHCp2*": "Mo to 7 Mo; C to 1 Mo (×10); H to 1 Mo", "H2*": "H to 1 Mo (×2)"}, "along_the_path": {"before": {"eV_against_the_top_on_the_structures_mesh": -0.75, "parting_Mo1–H23_Å": 1.76, "forming_H23–H24_Å": 2.37, "bonded": "Mo to 4 Mo; C to 2 Mo (×2); H to 1 Mo (×3); C to 1 Mo (×4); H to 2 Mo"}, "top": {"eV_against_the_top_on_the_structures_mesh": 0.0, "parting_Mo1–H23_Å": 2.52, "forming_H23–H24_Å": 0.93, "bonded": "Mo to 4 Mo; C to 2 Mo (×2); C to 1 Mo (×4); H to 1 Mo (×3)"}, "after": {"eV_against_the_top_on_the_structures_mesh": -0.66, "parting_Mo1–H23_Å": 4.92, "forming_H23–H24_Å": 0.89, "bonded": "Mo to 6 Mo; C to 2 Mo (×3); H to 1 Mo (×3); C to 1 Mo (×4); H to 2 Mo"}}, "at_the_top": {"bonds_to_the_slab_Å": {"Mo1–Mo(s)": [2.59, 2.71, 3.0, 3.2], "C2–Mo(s)": [2.24, 2.58], "C4–Mo(s)": [2.28, 2.5], "C6–Mo(s)": [2.43], "C8–Mo(s)": [2.64], "C10–Mo(s)": [2.42], "C14–Mo(s)": [2.5], "H22–Mo(s)": [1.91], "H23–Mo(s)": [1.89], "H24–Mo(s)": [1.92]}, "own_bonds_Å": {"C2–C4": 1.47, "C4–C6": 1.47, "C6–C8": 1.4, "Mo1–C10": 2.42, "C2–C10": 1.49, "C8–C10": 1.48, "Mo1–C12": 2.32, "Mo1–C14": 2.29, "C12–C14": 1.44, "Mo1–C16": 2.32, "C14–C16": 1.45, "Mo1–C18": 2.34, "C16–C18": 1.43, "Mo1–C20": 2.35, "C12–C20": 1.43, "C18–C20": 1.42, "Mo1–H22": 1.86}, "bader_charge_e": -1.43, "bader_charges_e": {"Mo1": 0.79, "C2": -0.26, "C4": -0.28, "C6": -0.18, "C8": -0.11, "C10": -0.27, "C12": -0.15, "C14": -0.26, "C16": -0.18, "C18": -0.13, "C20": -0.12}, "work_function_eV": {"clean": 4.27, "with_it": 3.67}, "d_band_centre_of_the_bonded_atoms_when_clean_eV": -0.12, "largest_move_of_a_slab_atom_Å": 0.22, "wavenumbers_cm-1": "56i 58 98 107 112 130 133 161 183 204 223 258 301 311 337 350 402 468 541 559 566 621 635 663 724 735 750 758 776 779 786 798 821 825 839 862 889 891 912 938 956 975 998 1003 1018 1040 1044 1072 1106 1162 1199 1204 1227 1294 1316 1330 1340 1373 1382 1395 1476 1937 2617 2688 2771 2918 2981 3003 3102 3120 3133 3144", "structure_Å": "Mo1 0.00 0.00 1.79; C2 -0.88 3.43 1.71; H3 0.06 3.91 2.01; C4 -2.10 4.24 1.58; H5 -2.11 5.27 2.02; C6 -3.20 3.34 1.92; H7 -4.23 3.69 2.09; C8 -2.72 2.06 2.21; H9 -3.30 1.24 2.63; C10 -1.23 2.05 2.14; H11 -0.72 1.73 3.09; C12 -1.34 -1.19 3.26; H13 -2.39 -1.00 3.44; C14 -0.81 -2.09 2.25; H15 -1.39 -2.89 1.71; C16 0.62 -2.14 2.42; H17 1.29 -2.86 1.93; C18 0.97 -1.26 3.50; H19 1.97 -1.09 3.89; C20 -0.23 -0.69 4.02; H21 -0.30 0.02 4.83; H22 1.22 1.40 1.64; H23 2.50 -0.33 1.63; H24 3.37 -0.38 1.31; Mo(s) 0.20 -0.33 -0.78; Mo(s) -1.94 -1.54 0.09; Mo(s) 0.22 2.18 0.21; Mo(s) 2.31 -1.49 0.15; Mo(s) -2.01 3.60 -0.60; Mo(s) -2.06 6.22 0.06; Mo(s) -4.26 2.18 0.07"}}, "notes": ["Whatever has over nine atoms other than H is in a wider cell than the rest. Each energy is taken against its own cell's clean slab."], "doubts": ["Some of these results are doubtful; see the notes after them."], "notes_on_the_results": {"doubts": ["MoH2Cp2* has a ring that lies on the slab, and holds its Mo by only one carbon, so it's well on the way to splitting.", "MoHCp2* has a ring that lies on the slab, and holds its Mo by only one carbon, so it's well on the way to splitting."]}, "run_times": ["a search for a fragment's poses with the learned potential PET-MAD (131 atoms): 1,818 s on 16 vCPUs (Intel Xeon).", "a search for a step's saddles with the learned potential PET-MAD, 2 runs (132 atoms): 5,504 to 8,529 s each on 16 vCPUs (AMD EPYC, Intel Xeon).", "rev-vdW-DF2 search for a saddle and its ends in our DFT code, with the learned potential PET-MAD choosing the steps, 2 runs (132 atoms): 10,359 to 12,083 s each on 16 vCPUs (Intel Xeon).", "rev-vdW-DF2 relaxation of a slab in our DFT code (108 atoms): 110 s on 16 vCPUs (AMD EPYC).", "rev-vdW-DF2 single point on a slab in our DFT code, with a search for lower electronic states, 3 runs (108 to 132 atoms): 54 to 836 s each on 16 vCPUs (AMD EPYC).", "r²SCAN+rVV10 single point on a slab in our DFT code, with a search for lower electronic states, 2 runs (108 to 132 atoms): 330 to 1,320 s each on 16 vCPUs (Intel Xeon).", "optB88-vdW single point on a slab in our DFT code, with a search for lower electronic states, 2 runs (108 to 132 atoms): 64 to 121 s each on 16 vCPUs (AMD EPYC).", "RPBE single point on a slab in our DFT code, with a search for lower electronic states, 2 runs (108 to 132 atoms): 70 to 113 s each on 16 vCPUs (AMD EPYC).", "searches for saddles and their ends with a learned potential, and not DFT (132 atoms): 48 s on one shared H100.", "rev-vdW-DF2 force constants of an adsorbate by finite differences in our DFT code, 4 runs (132 atoms): 1,397 to 2,790 s each on 16 vCPUs (AMD EPYC, Intel Xeon)."]}